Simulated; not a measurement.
{"formula": "KYbSiS4", "space_group": "P2_1", "property": "a calculation that gave no result", "of": {"calculation": "the dielectric response"}, "method": {"name": "the dielectric response, for the crystal as relaxed in r²SCAN", "program": "dft"}, "notes": ["Perturbation theory here doesn't take r²SCAN with spin. So this calculation moves atoms for the vibrations and the Born charges, and takes the electronic permittivity from HSE06, or failing that from PBEsol. It also repeats the whole in PBEsol, for comparison. But where the gap on the k-mesh is under 0.3 eV, it first relaxes the crystal again, with a U or in PBEsol, and in PBEsol perturbation theory gives everything.", "The remaining notes are on the crystal's structure and ground state.", "r²SCAN binds trivalent Yb too weakly, by about 0.6 eV for each Yb atom beyond its usual error, and divalent YbCl₂ by 0.4, in our tests against measurement. It also puts Yb's filled 4f levels too high, which narrows the gap of a compound of divalent Yb or closes it.", "Beside the open 4f shell of trivalent Ce, Eu or Yb, the gap in r²SCAN usually opens at the 4f levels, and was 4 to 8 times too narrow in our tests on five oxides.", "r²SCAN can choose the wrong magnetic order, or give one to a crystal that really has none."], "caution": "The crystal's structure or ground state is in some doubt; see the notes after the results.", "structure": {"cell": {"a": 6.398, "b": 6.619, "c": 8.54, "beta": 107.35}, "sites": [["K", "2a", 0.2347, 0, 0.4359], ["Yb", "2a", 0.2658, 0.97, 0.947], ["Si", "2a", 0.2797, 0.5182, 0.1737], ["S", "2a", 0.0735, 0.5758, 0.9329], ["S", "2a", 0.0827, 0.5195, 0.3313], ["S", "2a", 0.4779, 0.2479, 0.7804], ["S", "2a", 0.4717, 0.2515, 0.1973]], "relaxed_in": "r²SCAN", "starting_structure": "a measured one from the Crystallography Open Database"}, "ground_state": {"method": "r²SCAN", "program": "dft", "energy_above_hull_meV_per_atom": 0, "magnetic_order": "antiferromagnetic"}, "notes_on_the_results": {"notes": ["It was stopped before it finished.", "The remaining notes are on the crystal's structure and ground state.", "Learned potentials relaxed some other structures of this formula and put them higher, and DFT didn't calculate them, so one may still be lower."]}, "run_times": {"this_calculation": ["PBEsol+U single point, 4 runs (28 atoms, spin-polarised): from 61 s (18 k-points) to 10 min (96 k-points) on 16 vCPUs (Intel Xeon), summing to 20 min.", "PBEsol+U search for the lowest filling of the orbitals (28 atoms, 9 k-points, spin-polarised, light settings): 5.9 min on 4 vCPUs (Intel Xeon).", "PBEsol+U relaxation (28 atoms, 36 k-points, spin-polarised, 7 steps): 12 min on 16 vCPUs (Intel Xeon).", "PBEsol+U single point with band energies, 2 runs (28 atoms, 72 k-points, spin-polarised): 4.0 min (bands at 32 k-points) and 9.6 min (bands at 129 k-points) on 16 vCPUs (Intel Xeon).", "PBEsol+U DFPT Γ-point phonons, permittivity and Born charges with their ground state, unfinished (28 atoms, 72 k-points, spin-polarised): 15 h on 32 vCPUs (Intel Xeon).", "Together these used 493 vCPU-hours."]}}